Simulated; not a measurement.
{"formula": "Mn3Fe2Ge3", "space_group": "P6_3/mcm", "property": "magnetocrystalline anisotropy and orbital moments", "method": {"name": "r²SCAN with spin–orbit coupling, in the projected form, by second variation, summed by tetrahedra, without the spins' canting", "program": "dft", "known_error": "On 20 ferromagnetic metals in our tests, given their measured structures and orders, it had the measured easy direction for 16 and the anisotropy constant within a factor of two for 10, but another order can reverse its sign. r²SCAN has no unique form for spins that can tilt. On 60 random magnets with small cells, in the DFT code but with smearing, older PAW data and coarser k-meshes, the spin–orbit part in its multicollinear form, which we trust less, differed from the projected form's by a median of 21%, and had the other sign for 6."}, "notes": ["These values belong to the calculated collinear order, which may well not be the real one, and another order would have others.", "The anisotropy field is 2K/M, the magnetic hardness is √(K/μ₀M²), and the bound on the energy product is for a coercivity as large as that field.", "The anisotropy is for 0 K, and includes the dipolar energy. We haven't tested the orbital moments against measurements.", "The remaining notes are on the crystal's structure and ground state.", "r²SCAN puts the magnetic metals Cr, Fe and Co too low in energy beside many of their compounds, so one that has been made can seem unstable, most of all where that element is among its competing phases.", "r²SCAN can give a metal moments that are too large, or that the real one lacks, and can choose the wrong order.", "r²SCAN's large moments on Mn made several metals' volumes over 5% too large in our tests."], "structure": {"cell": {"a": 7.183, "c": 4.895}, "sites": [["Mn", "6g", 0.2432, 0, 0.25], ["Fe", "4d", "1/3", "2/3", 0], ["Ge", "6g", 0.6061, 0, 0.25]], "relaxed_in": "r²SCAN", "starting_structure": "a calculated one from the Alexandria database"}, "values": {"anisotropy_constant_MJ_per_m3": 0.24, "anisotropy_energy_meV_per_magnetic_atom": 0.032, "easy_axis": "c", "direction_is_clear_of_the_k_point_error": true, "anisotropy_field_T": 0.38, "magnetic_hardness_parameter": 0.35, "bound_on_the_energy_product_kJ_per_m3": 357, "spin_magnetisation_T": 1.55, "orbital_moments_μB": {"spins along c": {"Mn": 0.021, "Fe": 0.065}, "spins along a": {"Mn": 0.018, "Fe": 0.056}}}, "ground_state": {"method": "r²SCAN", "program": "dft", "energy_above_hull_meV_per_atom": 15, "magnetic_order": "ferromagnetic"}, "notes_on_the_results": {"notes": ["Spin–orbit coupling is added to the collinear state by second variation. In r²SCAN the spin moments within atomic spheres are Mn 3.46, Fe 2.38, Ge −0.14 μB. The magnetic atoms are taken to be those of Mn and Fe.", "The easy axis is c. Spins at right angles to it, along a, cost 0.0324 meV per magnetic atom more, so K = 0.237 MJ/m³, to within about 0.038 from the k-points and how they are summed.", "In meV per magnetic atom, the energy along a less that along c is made of +0.0131 from spin–orbit coupling in second variation with smearing, +0.0026 from removing the smearing and +0.0167 from the dipolar fields between the atoms (without a sample's shape). Half the change in each element's spin–orbit energy is Mn +0.0291, Fe +0.0057, Ge −0.0217. That splits what two elements cause together equally between them, and would add up to the first part if second order were exact.", "Orbital moments are means over a site's atoms, projected on orthogonalised (Löwdin) atomic orbitals, in second variation, and positive where parallel to the atom's spin.", "The dipolar part is summed over the spin density of the run without spin–orbit coupling. It leaves out each atom's field on itself, taking an atom to be all the points that lie nearest to it. With touching spheres as the atoms, it would be +0.0168 meV per magnetic atom, in place of +0.0167.", "In its projected form, r²SCAN sees the spin density only along the direction that is being tested, so a tilt of the spins away from that direction has no exchange field. Symmetry lets the spins cant when they lie along some of these directions. The projected form leaves out the energy of that canting, which can exceed the whole anisotropy, and reverse its sign.", "The finest k-mesh has 1,728 points. The directions' energies are summed on it by tetrahedra, which have no smearing but converge more slowly with the k-mesh. The density, the spin and orbital moments and the elements' shares have a Gaussian smearing of 0.1 eV. The PAW data and the cutoff, of 561 eV, are the defaults of the DFT code."]}, "run_times": {"this_property": ["r²SCAN single point (16 atoms, 216 k-points, spin-polarised): 47 s on 8 vCPUs (Intel Xeon).", "NumPy and SciPy, dipolar sum over the spin density: 12 s on 8 vCPUs (Intel Xeon).", "r²SCAN single point with force-theorem magnetic anisotropy, continued from the converged state (16 atoms, 216 k-points, 1,728-point k-mesh for the non-self-consistent bands, spin-polarised): 6.9 min on 8 vCPUs (Intel Xeon).", "Together these used 63 vCPU-minutes."]}}